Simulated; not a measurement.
{"fragment": "CH3CH2CH2CH3", "formula": "C4H10", "face": "Ru(10-15)", "about": "Part of a network of reactions for the thermal atomic layer deposition of Ru on itself. The slab was cut from the crystal at rev-vdW-DF2's lattice (a = 2.711, c = 4.276 Å), and is 7.2 Å thick, with its lowest 50% of atoms held. It has narrow (0001) terraces, between steps of both close-packed sorts. In rev-vdW-DF2's tests of this slab with Cl, CO and an adatom, a finer k-mesh than the energies' moved an energy of adsorption by up to 0.01 eV (0.6%), a wider cell (where the site was the same) by 0.01 eV (0.6%), and more held layers by 0.13 eV (7.0%), where the percentages are of those energies' mean size.", "method": "Plane-wave PAW DFT. rev-vdW-DF2 made the structures and vibrations, from starts that learned potentials proposed, and r²SCAN+rVV10, optB88-vdW and RPBE are single points on those structures. optB88-vdW is close kin to rev-vdW-DF2, so their agreement shows little, and RPBE has no dispersion, so it binds large fragments too weakly. A star marks what is adsorbed. Each fragment is alone in its cell on a clean face, where a film that grows is crowded and rough. Energies are electronic, with no zero-point energy unless they say so. The slab is Ru80, with its lowest 40 atoms held, in a cell of 1.35 nm² by 25 Å, with a dipole correction. Its k-mesh is 2×2 shifted for structures and 3×3 for energies, which are extrapolated from a Gaussian smearing of 0.2 eV. Each energy had a search for lower electronic states. rev-vdW-DF2's also tested for a magnet, and the other methods have spin only where it found one. Free molecules and solids were relaxed in rev-vdW-DF2 too, in cells and meshes of their own, and each method has one cutoff for them and the slab. Atoms count as bonded within 1.22 times the sum of their covalent radii plus 0.1 Å, and hollows of different stacking aren't told apart. Wavenumbers are with the slab held still, so by the reduced mass the stretch of a bond to one of its atoms is too low, by up to about half where that atom is much the lighter.", "search": "The learned potential PET-MAD relaxed 112 starts, which were made by docking it at random sites. It then tried 64 changes to the lowest. Another learned potential relaxed 144 more starts. DFT relaxed 5 of the proposed structures.", "known_errors": ["Against 9 binding energies of H, O and small molecules on Ru, Rh and Ir, derived from measurements, the mean absolute error was 0.33 eV (29% of the mean size) in rev-vdW-DF2, 0.49 (43%) in r²SCAN+rVV10, 0.33 (29%) in optB88-vdW and 0.29 (25%) in RPBE. In rev-vdW-DF2, all of them were too strong. RPBE's error is mostly that of NH₃ and two alkanes, which it binds too weakly or not at all. In rev-vdW-DF2, 7 differences between them of over 0.2 eV (0.61 on average) were 25% off, and 100% had the right sign. So rev-vdW-DF2 missed our pass mark (0.2 eV and 25%, with differences under 50% off and 85% right in sign). Trends between faces are barely tested. No measured case had a halogen, a precursor or a large ligand, or was on Mo or a compound.", "A random 75 early fragments were searched again, about three times as hard and from another seed. In rev-vdW-DF2 that found a state over 0.1 eV lower (3% of a mean formation energy) in 6 of them, by at most 0.8 eV. The larger ones among them had had about 50 to 65 starts on PET-MAD, where later ones have 112."], "adsorption_energy_eV": {"reaction": "CH3CH2CH2CH3(g) → CH3CH2CH2CH3*", "rev-vdW-DF2": -0.8, "r²SCAN+rVV10": -1.07, "optB88-vdW": -0.81, "RPBE": 0.17, "range": "1.24 eV, 174% of their mean size (0.27 eV without RPBE)", "signs": "differ, but only by RPBE's"}, "formation_energy_eV": {"reaction": "4 CH4(g) → CH3CH2CH2CH3* + 3 H2(g)", "rev-vdW-DF2": 1.16, "r²SCAN+rVV10": 1.14, "optB88-vdW": 1.15, "RPBE": 2.56, "range": "1.42 eV, 95% of their mean size (0.02 eV without RPBE)", "signs": "agree"}, "desorption": {"about": "Whole, by detailed balance with an ideal gas, assuming that every collision sticks with no barrier, on 15 sites a nm². It may react sooner. The adsorbate's atoms vibrate harmonically on a rigid slab, with imaginary modes and those under 50 cm⁻¹ raised to that, which understates the entropy of what is loosely bound.", "°C": [200, 300, 400], "rev-vdW-DF2_zero_point_change_on_adsorbing_eV": -0.04, "free_energy_of_adsorption_at_10_Pa_eV": {"rev-vdW-DF2": [0.36, 0.6, 0.83], "r²SCAN+rVV10": [0.08, 0.32, 0.56], "optB88-vdW": [0.34, 0.58, 0.82]}, "log10_rate_constant_per_s": {"rev-vdW-DF2": [7.8, 9.2, 10.2], "r²SCAN+rVV10": [4.9, 6.8, 8.2], "optB88-vdW": [7.6, 9.1, 10.1], "range": [2.9, 2.4, 2.0]}, "unbound_at_this_structure_or_too_weakly_bound_for_a_rate_in": ["RPBE"]}, "in_rev-vdW-DF2": {"bonded": "no bond to the slab", "bonds_to_the_slab_Å": "none, and the nearest contact is 2.08 Å", "own_bonds_Å": {"C1–C5": 1.53, "C5–C8": 1.53, "C8–C11": 1.52}, "bader_charge_e": 0.03, "bader_charges_e": {"C1": -0.04, "C5": 0.07, "C8": -0.02, "C11": 0.03}, "work_function_eV": {"clean": 4.87, "with_it": 4.17}, "largest_move_of_a_slab_atom_Å": 0.03, "wavenumbers_cm-1": "19 41 61 112 126 149 155 226 292 308 422 775 816 847 922 949 993 1040 1111 1189 1196 1219 1269 1289 1313 1358 1404 1421 1429 1435 1461 1477 2587 2686 2706 2774 2891 2924 2960 2971 3002 3008", "poses_and_their_eV_above_it_on_the_structures_mesh": [["no bond to the slab", 0.0], ["no bond to the slab", 0.09], ["no bond to the slab", 0.11], ["no bond to the slab", 0.18]], "structure_Å": "C1 0.00 0.00 2.41; H2 -0.74 -0.22 1.60; H3 1.04 0.12 2.01; H4 0.03 -0.89 3.05; C5 -0.42 1.26 3.16; H6 0.26 1.42 4.02; H7 -1.43 1.12 3.58; C8 -0.42 2.52 2.29; H9 0.65 2.68 1.94; H10 -1.11 2.34 1.43; C11 -0.87 3.79 3.01; H12 -0.86 4.65 2.32; H13 -0.22 4.02 3.86; H14 -1.90 3.68 3.37"}, "run_times": ["a search for a fragment's poses with the learned potential PET-MAD (94 atoms): 713 s on 16 vCPUs (Intel Xeon).", "relaxations with a learned potential, and not DFT (94 atoms): 38 s on one shared H100.", "rev-vdW-DF2 relaxation of a slab, 6 runs (80 to 94 atoms): 45 to 620 s each on 16 vCPUs (AMD EPYC, Intel Xeon).", "rev-vdW-DF2 single point on a slab, with a search for lower electronic states, 3 runs (80 to 94 atoms): 31 to 947 s each on 16 vCPUs (AMD EPYC, Intel Xeon).", "r²SCAN+rVV10 single point on a slab, with a search for lower electronic states, 2 runs (80 to 94 atoms): 170 to 245 s each on 16 vCPUs (AMD EPYC).", "optB88-vdW single point on a slab, with a search for lower electronic states, 2 runs (80 to 94 atoms): 45 to 328 s each on 16 vCPUs (AMD EPYC, Intel Xeon).", "RPBE single point on a slab, with a search for lower electronic states, 2 runs (80 to 94 atoms): 39 to 156 s each on 16 vCPUs (AMD EPYC, Intel Xeon).", "rev-vdW-DF2 force constants of an adsorbate by finite differences in the DFT code, 3 runs (94 atoms): 632 to 2,178 s each on 16 vCPUs (AMD EPYC, Intel Xeon)."]}